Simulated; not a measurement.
{"formula": "Ba2AgTe4", "space_group": "P-4m2", "property": "relaxed structure and formation energy", "method": {"name": "r²SCAN+rVV10", "program": "dft", "known_error": "On compounds with a large volume per atom in our tests, it missed measured formation enthalpies by 0.06 eV per atom and volumes by 1.7% on average. Its competing phases and elements may have used any of our builds. Put on one zero, their energies agreed within 0.13 meV per atom in nine of ten, but about one magnetic run in fifty ended in another state."}, "notes": ["A learned potential took the relaxation's first steps, and DFT finished it. No distortion of lower symmetry was looked for, except any that an order of spins or orbitals brings, so the crystal may be unstable against one.", "The values with spin–orbit coupling rest on a further run, with no atom moved. All the others leave it out.", "The hull is built from a list of measured and predicted phases of these elements, in the same method. Most of those were relaxed by a learned potential and then loosely by DFT, which in a few left the potential's cell as it was.", "In our tests the cohesive energies of 22 transition metals missed by 0.4 eV per atom on average, and a compound carries its elements' errors in proportion.", "The states at the Fermi level are averaged over about 0.1 eV.", "A label such as Te1 counts that element's sites, in the structure's order.", "The formation energy is relative to fcc Ag, bcc Ba and trigonal Te.", "Our list of phases has no other structure of this formula, so none was compared."], "values": {"formation_energy_eV_per_atom": -1.234, "energy_above_hull_meV_per_atom": 29, "cohesive_energy_eV_per_atom": 3.75, "band_gap_eV": 0.0, "states_at_fermi_level_per_eV_per_atom": 0.4, "unenhanced_sommerfeld_coefficient_mJ_per_K2_per_mol_of_atoms": 0.95, "density_g_per_cm3": 6.23, "volume_Å3_per_atom": 34.0, "magnetic_order": "none", "formation_energy_with_spin_orbit_eV_per_atom": -1.235, "band_gap_with_spin_orbit_eV": 0.0, "states_at_fermi_level_with_spin_orbit_per_eV_per_atom": 0.31, "dimensions_of_bonding": 3, "is_polar": false, "nearest_neighbours_Å": {"Ag–Te": 2.81, "Te–Te": 3.26, "Ba–Te": 3.45}, "neighbours": {"Ag": "4 Te at 2.81 Å and 4 Ba at 3.58 Å [AgTe₄ tetrahedron]", "Ba": "8 Te (4 at 3.45 and 4 at 3.68 Å) and 2 Ag at 3.58 Å [1 more Te at 4.35 Å]", "Te1": "4 Te at 3.26 Å and 4 Ba at 3.68 Å", "Te2": "4 Te at 3.26 Å and 4 Ba at 3.68 Å", "Te3": "2 Ag at 2.81 Å (110° apart) and 4 Ba at 3.45 Å"}, "lowest_mixture_of_other_formulas": [{"formula": "Ba3Ag2Te6", "space_group": "Imm2", "share_of_atoms": 0.786, "formation_energy_eV_per_atom": -1.217, "structure_is_from": "our own calculations"}, {"formula": "BaTe2", "space_group": "I4/mcm", "share_of_atoms": 0.214, "formation_energy_eV_per_atom": -1.433, "structure_is_from": "the Materials Project"}], "energy_above_that_mixture_meV_per_atom": 29}, "structure": {"cell": {"a": 4.604, "c": 11.229}, "sites": [["Ag", "1a", 0, 0, 0], ["Ba", "2g", 0, 0.5, 0.2443], ["Te", "1c", 0.5, 0.5, 0.5], ["Te", "1d", 0, 0, 0.5], ["Te", "2g", 0, 0.5, 0.8571]], "relaxed_in": "r²SCAN+rVV10", "before_relaxation": {"source": "a calculated one from the Alexandria database", "space_group": "P-4m2", "cell": {"a": 4.638, "c": 11.51}, "sites": [["Ag", "1a", 0, 0, 0], ["Ba", "2g", 0, 0.5, 0.2471], ["Te", "1c", 0.5, 0.5, 0.5], ["Te", "1d", 0, 0, 0.5], ["Te", "2g", 0, 0.5, 0.8569]]}}, "notes_on_the_results": {"notes": ["Through its 4 Te, Ag shares edges with 4 Ba, and corners with 4 Ag (Ag–Te–Ag 110°) and 8 Ba. Through its 8 Te, Ba shares faces with 4 Ba, edges with 2 Ag and 4 Ba, and corners with 4 Ag and 4 Ba.", "The relaxed crystal is itself among the listed phases, one from Alexandria.", "No lower state came from starting with parallel spins."]}, "run_times": {"relaxation_and_ground_state": ["The learned potential PET-MAD, first guess at the structure, which DFT may not use (7 atoms): 13 s on 4 vCPUs (AMD EPYC).", "r²SCAN+rVV10 single point, 5 runs (7 atoms): from 11 s (36 k-points, spin-polarised) to 25 s (384 k-points) on 4 vCPUs (AMD EPYC), summing to 81 s.", "r²SCAN+rVV10 relaxation (7 atoms, 192 k-points, 6 steps): 14 s on 16 vCPUs (AMD EPYC).", "r²SCAN+rVV10 single point with band energies (7 atoms, 196 k-points, bands at 93 k-points): 16 s on 16 vCPUs (AMD EPYC).", "r²SCAN+rVV10 single point with density of states (7 atoms, 147 k-points, 1,176-point k-mesh for the density of states): 16 s on 16 vCPUs (AMD EPYC).", "r²SCAN+rVV10+SOC single point with density of states (7 atoms, 147 k-points, 1,176-point k-mesh for the density of states): 45 s on 16 vCPUs (AMD EPYC).", "Together these used 31 vCPU-minutes."]}}